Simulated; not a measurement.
{"material": "Pm-3m Ti₃AlC(100) on P6/mmm HfB₂(10-11)", "family": "joints between two conductors", "design": {"substrate": "HfB2", "film": "Ti3AlC", "fit": 1}, "method": "One abrupt interface between two stoichiometric slabs in vacuum, at 0 K, with the film strained to the substrate. Indices are on the axes of each space group's standard setting. Each crystal was relaxed beforehand in r²SCAN+rVV10 in VASP. The learned potential PET-MAD ranked its faces and endings, and with D3 chose the arrangement, and but for magnetic metals and some other magnets set the film's thinning and inner displacements and each slab's far face, which DFT holds as they are. r²SCAN+rVV10 in our DFT code (PAW, 480 eV, dipole correction) relaxed up to 6 Å on each side of the interface, and the same atoms of each slab alone, for up to three pairs of endings. The values are those of the pair with the highest work of separation less the cost of its two cuts, which is the potential's less what the bare slabs gain in DFT.", "check_against_measurements": {"summary": "The works were compared with published values for 30 pairs. The 6 pairs of solid elements, whose values rest on estimated surface energies, were 0.27 J/m² off (root mean square), but the 24 of a metal on a carbide, nitride or boride, mostly measured as liquid drops and then raised by 28% (the median by which the solid metals' calculated surface energies exceed their liquids' measured surface tensions), were 1.3 J/m² too high on average, and their differences hardly beat predicting none (1.15 against 1.26 J/m²). The work functions of 41 faces, nearly all of elements, were 0.31 eV off, and 0.11 eV too low on average. Works between other compounds, and the distance, are unchecked. About a fifth of the library was added after this comparison: most of its magnets, ordered alloys and semimetals, every crystal of over 24 atoms, and those with Pr, Nd or a noble gas.", "properties": {"work of separation": {"bar": "missed, with an error in a change of 1.18 J/m², against a bar of 0.45 and 1.44 for predicting no change", "least_change_taken_as_resolved": "1.45 J/m²"}, "contact potential": {"bar": "missed, with an error in a change of 0.41 eV, against a bar of 0.30 and 0.82 for predicting no change", "least_change_taken_as_resolved": "0.45 eV"}}}, "warnings": ["Nothing tests how far the two crystals would react in time, or whether this interface could be grown. Other faces, endings or oxygen contents can give very different values."], "substrate": {"formula": "HfB2", "space_group": "P6/mmm", "lattice_lengths_A": [3.133, 3.133, 3.475], "face": "(10-11)", "cells_in_the_ending": 1, "outer_planes_before_relaxing": "B, Hf at 0.4 Å, B at 0.7 Å, B at 2.1 Å", "on_the_relaxed_bare_face": "each element's outermost atom lies at a depth of 0.0 Å for B and 0.2 Å for Hf", "bare_work_function_eV": 4.37}, "film": {"formula": "Ti3AlC", "space_group": "Pm-3m", "lattice_lengths_A": [4.163, 4.163, 4.163], "face": "(100)", "cells_in_the_ending": 1, "outer_planes_before_relaxing": "Ti₂C, TiAl at 2.1 Å", "on_the_relaxed_bare_face": "each element's outermost atom lies at a depth of 0.0 Å for C, 0.3 Å for Ti and 2.2 Å for Al", "note": "The lattice lengths are the unstrained crystal's, and the bare levels the strained film's.", "bare_work_function_eV": 4.4}, "fit": "7 cells of Ti₃AlC(100) on 9 of HfB₂(10-11), with [021] along [1-210], in 124.3 Å² and 267 atoms; the film is strained by +2.5% and +0.0% in the plane and −0.6% along its normal", "values": {"work_of_separation_J_per_m2": 4.09, "shortest_distance_across_A": 1.58, "contact_potential_eV": 0.03}, "standard_errors": {}, "definitions": {"work_of_separation_J_per_m2": "The energy to part the interface into two relaxed slabs, with the film still strained.", "shortest_distance_across_A": "The shortest distance between an atom of the substrate and one of the film.", "contact_potential_eV": "The film's work function less the substrate's, on the bare faces that join."}, "search": ["the learned potential PET-MAD, with D3's dispersion, relaxed 32 placings of 2 pairs of endings, and has a work of separation of 4.57 J/m² for this one", "HfB₂ ends, before relaxing and in one cell of its face, in B, Hf at 0.4 Å, B at 0.7 Å, B at 2.1 Å", "Ti₃AlC ends, before relaxing and in one cell of its face, in Ti₂C, TiAl at 2.1 Å"], "other_endings": ["in the same DFT with Ti₃AlC ending in TiAl, Ti₂C at 2.1 Å, which ranks 0.59 J/m² behind: contact potential −0.69 eV and work of separation 3.50 J/m², with a bare work function of 3.68 eV for Ti₃AlC and Ti–B nearest across (its joined cell's furthest atom, of Ti, moved 0.93 Å)"], "bonding": "shortest distance across 1.58 Å (C–B, the film's atom first); contacts within 1.17 times their covalent radii and 0.7 Å of both atoms' shortest: C–B 2.4 per nm² at 1.58–1.70 Å, Ti–B 20.9 per nm² at 2.22–2.71 Å, C–Hf 3.2 per nm² at 2.27–2.41 Å, Ti–Hf 10.5 per nm² at 2.78–3.03 Å", "structure": {"cell_A": [[-9.398, 0.0, 0.0], [1.566, -13.227, 0.0], [0.0, 0.0, 38.4]], "symbols": "B Hf B B Hf B B Hf B B Hf B B Hf B B Hf B B Hf B B Hf B B Hf B B Hf B B Hf B B Hf B B Hf B B Hf B B Hf B B Hf B B Hf B B Hf B B Hf B B Hf B B Hf B B Hf B B Hf B B Hf B B Hf B B Hf B B Hf B B Hf B B Hf B B Hf B B Hf B B Hf B B Hf B B Hf B B Hf B B Hf B B Hf B B Hf B B Hf B B Hf B B Hf B B Hf B B Hf B B Hf B B Hf B B Hf B B Hf B B Hf B B Hf B B Hf B B Hf B B Hf B B Hf B B Hf B Ti Al Ti Ti C Ti Al Ti Ti C Ti Al Ti Ti C Ti Al Ti Ti C Ti Al Ti Ti C Ti Al Ti Ti C Ti Al Ti Ti C Ti Al Ti Ti C Ti Al Ti Ti C Ti Al Ti Ti C Ti Al Ti Ti C Ti Al Ti Ti C Ti Al Ti Ti C Ti Al Ti Ti C Ti Al Ti Ti C Ti Al Ti Ti C Ti Al Ti Ti C Ti Al Ti Ti C Ti Al Ti Ti C Ti Al Ti Ti C Ti Al Ti Ti C", "substrate_atoms": 162, "positions_from_the_learned_potential_A": [[-6.26, -6.54, 7.55], [-4.7, -8.39, 7.81], [-4.7, -5.92, 8.03], [-4.7, -4.77, 9.56], [-6.27, -6.69, 9.95], [-4.7, -8.6, 10.25], [-4.7, -7.49, 11.7], [-4.7, -5.0, 12.05], [-6.27, -6.93, 12.4], [-6.27, -5.82, 13.82], [-4.7, -7.75, 14.16], [-4.7, -5.27, 14.53], [-6.26, -8.57, 15.91], [-6.27, -6.09, 16.31], [-4.69, -8.0, 16.63], [-4.71, -6.85, 18.09], [-6.26, -8.83, 18.32], [-6.31, -6.39, 18.83], [-7.83, -2.13, 7.55], [-6.26, -3.98, 7.81], [-6.26, -1.51, 8.03], [-6.27, -0.36, 9.56], [-7.83, -2.28, 9.95], [-6.27, -4.2, 10.25], [-6.27, -3.08, 11.7], [-6.27, -0.59, 12.05], [-7.83, -2.53, 12.4], [-7.83, -1.41, 13.82], [-6.27, -3.34, 14.17], [-6.26, -0.86, 14.53], [-7.84, -4.16, 15.96], [-7.84, -1.68, 16.27], [-6.27, -3.61, 16.64], [-6.28, -2.48, 18.06], [-7.89, -4.4, 18.44], [-7.83, -1.97, 18.63], [-3.13, -6.54, 7.55], [-1.57, -8.39, 7.81], [-1.56, -5.92, 8.03], [-1.57, -4.77, 9.56], [-3.13, -6.69, 9.95], [-1.57, -8.6, 10.25], [-1.57, -7.49, 11.7], [-1.57, -5.0, 12.05], [-3.13, -6.93, 12.4], [-3.13, -5.82, 13.82], [-1.56, -7.75, 14.16], [-1.57, -5.27, 14.53], [-3.13, -8.55, 15.92], [-3.13, -6.07, 16.29], [-1.56, -8.0, 16.63], [-1.55, -6.9, 18.09], [-3.17, -8.73, 18.4], [-3.1, -6.28, 18.69], [-4.7, -2.13, 7.55], [-3.13, -3.98, 7.81], [-3.13, -1.51, 8.03], [-3.13, -0.36, 9.56], [-4.7, -2.28, 9.95], [-3.13, -4.2, 10.25], [-3.13, -3.08, 11.7], [-3.13, -0.59, 12.05], [-4.7, -2.53, 12.4], [-4.7, -1.41, 13.82], [-3.13, -3.34, 14.18], [-3.13, -0.86, 14.54], [-4.71, -4.15, 15.94], [-4.7, -1.67, 16.32], [-3.14, -3.6, 16.68], [-3.18, -2.49, 18.15], [-4.78, -4.39, 18.44], [-4.71, -1.86, 18.82], [-4.7, -10.95, 7.55], [-3.13, -12.8, 7.81], [-3.13, -10.33, 8.03], [-3.13, -9.18, 9.56], [-4.7, -11.1, 9.95], [-3.13, -13.01, 10.25], [-3.13, -11.9, 11.7], [-3.13, -9.41, 12.05], [-4.7, -11.34, 12.4], [-4.7, -10.23, 13.82], [-3.13, -12.16, 14.18], [-3.14, -9.67, 14.52], [-4.69, -12.98, 15.95], [-4.69, -10.49, 16.3], [-3.14, -12.41, 16.68], [-3.13, -11.24, 18.13], [-6.33, -0.03, 18.43], [-4.69, -10.72, 18.85], [0.0, -6.54, 7.55], [-7.83, -8.39, 7.81], [-7.83, -5.92, 8.03], [-7.83, -4.77, 9.56], [-0.0, -6.69, 9.95], [-7.83, -8.6, 10.25], [-7.83, -7.49, 11.7], [-7.83, -5.0, 12.05], [0.0, -6.93, 12.4], [-0.0, -5.82, 13.82], [-7.83, -7.75, 14.16], [-7.84, -5.27, 14.53], [0.01, -8.57, 15.92], [0.0, -6.09, 16.31], [-7.82, -8.03, 16.62], [-7.81, -6.97, 18.06], [0.01, -8.85, 18.35], [0.05, -6.47, 18.81], [-1.56, -2.13, 7.55], [0.0, -3.98, 7.81], [0.0, -1.51, 8.03], [0.0, -0.36, 9.56], [-1.57, -2.28, 9.95], [-0.0, -4.2, 10.25], [0.0, -3.08, 11.7], [-0.0, -0.59, 12.05], [-1.57, -2.53, 12.4], [-1.57, -1.41, 13.82], [-0.01, -3.34, 14.18], [-0.01, -0.86, 14.53], [-1.57, -4.16, 15.98], [-1.57, -1.68, 16.34], [-0.02, -3.61, 16.68], [0.01, -2.45, 18.07], [-1.57, -4.38, 18.49], [-1.56, -1.92, 18.99], [-1.56, -10.95, 7.55], [0.0, -12.8, 7.81], [0.0, -10.33, 8.03], [0.0, -9.18, 9.56], [-1.57, -11.1, 9.95], [-0.0, -13.01, 10.25], [0.0, -11.9, 11.7], [-0.0, -9.41, 12.05], [-1.57, -11.34, 12.4], [-1.57, -10.23, 13.82], [0.0, -12.16, 14.17], [0.0, -9.68, 14.52], [-1.57, -12.97, 15.96], [-1.57, -10.48, 16.27], [0.0, -12.42, 16.66], [0.02, -11.26, 18.06], [-1.57, -13.13, 18.48], [-1.52, -10.64, 18.66], [-7.83, -10.95, 7.55], [-6.26, -12.8, 7.81], [-6.26, -10.33, 8.03], [-6.27, -9.18, 9.56], [-7.83, -11.1, 9.95], [-6.27, -13.01, 10.25], [-6.27, -11.9, 11.7], [-6.27, -9.41, 12.05], [-7.83, -11.34, 12.4], [-7.83, -10.23, 13.82], [-6.26, -12.16, 14.17], [-6.26, -9.68, 14.52], [-7.83, -12.98, 15.93], [-7.82, -10.51, 16.28], [-6.26, -12.43, 16.64], [-6.22, -11.34, 18.08], [1.53, -13.18, 18.37], [-7.74, -10.76, 18.78], [-7.17, -10.06, 30.85], [-0.56, -9.11, 30.75], [0.33, -11.0, 28.83], [-8.06, -8.17, 28.84], [-7.16, -10.06, 28.86], [-7.16, -10.06, 26.79], [-0.56, -9.11, 26.79], [0.32, -10.95, 24.77], [-8.08, -8.18, 24.74], [-7.17, -10.05, 24.67], [-7.33, -9.99, 22.54], [-0.62, -9.12, 22.54], [0.1, -11.06, 20.43], [-7.86, -7.67, 20.43], [-7.46, -9.8, 20.13], [-6.94, -0.61, 30.85], [1.23, -12.89, 30.75], [-8.84, -1.56, 28.83], [-6.27, -11.95, 28.84], [-6.94, -0.61, 28.86], [-6.94, -0.61, 26.79], [1.23, -12.89, 26.79], [-8.83, -1.56, 24.78], [-6.3, -11.95, 24.73], [-6.93, -0.6, 24.76], [-6.96, -0.65, 22.71], [1.33, -12.8, 22.7], [-8.79, -1.69, 20.61], [-6.27, -11.74, 20.49], [-6.93, -0.47, 20.66], [-5.15, -4.39, 30.85], [-7.95, -3.44, 30.75], [-7.05, -5.33, 28.83], [-6.04, -2.5, 28.84], [-5.15, -4.39, 28.86], [-5.15, -4.39, 26.79], [-7.95, -3.44, 26.79], [-7.05, -5.37, 24.7], [-6.06, -2.51, 24.82], [-5.16, -4.4, 24.75], [-5.04, -4.31, 22.72], [-7.86, -3.36, 22.81], [-6.96, -5.2, 20.97], [-6.24, -2.55, 20.45], [-5.0, -4.35, 20.67], [-3.36, -8.17, 30.85], [-6.16, -7.22, 30.75], [-5.26, -9.11, 28.83], [-4.25, -6.28, 28.84], [-3.36, -8.17, 28.86], [-3.36, -8.17, 26.79], [-6.16, -7.22, 26.79], [-5.29, -9.1, 24.68], [-4.21, -6.26, 24.75], [-3.38, -8.18, 24.73], [-3.29, -8.19, 22.69], [-6.18, -7.24, 22.69], [-5.23, -9.22, 20.9], [-4.45, -6.5, 20.5], [-3.29, -8.38, 20.64], [-1.57, -11.95, 30.85], [-4.37, -11.0, 30.75], [-3.47, -12.89, 28.83], [-2.46, -10.06, 28.84], [-1.57, -11.95, 28.86], [-1.57, -11.95, 26.79], [-4.37, -11.0, 26.79], [-3.47, -12.89, 24.71], [-2.48, -10.06, 24.76], [-1.56, -11.93, 24.74], [-1.5, -11.88, 22.7], [-4.44, -11.08, 22.72], [-4.9, -0.11, 20.87], [-2.72, -10.46, 20.58], [-1.6, -12.28, 20.66], [-1.35, -2.5, 30.85], [-4.14, -1.55, 30.75], [-3.25, -3.45, 28.83], [-2.24, -0.61, 28.84], [-1.35, -2.5, 28.86], [-1.35, -2.5, 26.79], [-4.14, -1.55, 26.79], [-3.26, -3.43, 24.79], [-2.18, -0.57, 24.75], [-1.33, -2.49, 24.76], [-1.41, -2.41, 22.73], [-4.11, -1.6, 22.86], [-3.41, -2.94, 20.52], [-1.92, -0.6, 20.93], [-1.35, -2.66, 20.47], [0.44, -6.28, 30.85], [-2.35, -5.33, 30.75], [-1.46, -7.22, 28.83], [-0.45, -4.39, 28.84], [0.44, -6.28, 28.86], [0.44, -6.28, 26.79], [-2.35, -5.33, 26.79], [-1.45, -7.28, 24.77], [-0.48, -4.41, 24.65], [0.43, -6.29, 24.7], [0.36, -6.46, 22.62], [-2.42, -5.41, 22.71], [-1.55, -7.12, 20.44], [-0.44, -4.31, 21.29], [0.33, -5.8, 20.24]], "relaxed_positions_A": [[-6.26, -6.54, 7.55], [-4.7, -8.39, 7.81], [-4.7, -5.92, 8.03], [-4.7, -4.77, 9.56], [-6.27, -6.69, 9.95], [-4.7, -8.6, 10.25], [-4.7, -7.49, 11.7], [-4.7, -5.0, 12.05], [-6.27, -6.93, 12.4], [-6.27, -5.82, 13.82], [-4.7, -7.74, 14.17], [-4.7, -5.26, 14.53], [-6.26, -8.56, 15.93], [-6.27, -6.07, 16.34], [-4.7, -7.99, 16.65], [-4.7, -6.84, 18.14], [-6.27, -8.82, 18.35], [-6.3, -6.37, 18.87], [-7.83, -2.13, 7.55], [-6.26, -3.98, 7.81], [-6.26, -1.51, 8.03], [-6.27, -0.36, 9.56], [-7.83, -2.28, 9.95], [-6.27, -4.2, 10.25], [-6.27, -3.08, 11.7], [-6.27, -0.59, 12.05], [-7.83, -2.53, 12.4], [-7.83, -1.41, 13.82], [-6.27, -3.34, 14.19], [-6.26, -0.85, 14.54], [-7.85, -4.16, 15.98], [-7.84, -1.67, 16.31], [-6.27, -3.6, 16.67], [-6.28, -2.47, 18.11], [-7.89, -4.4, 18.48], [-7.83, -1.94, 18.68], [-3.13, -6.54, 7.55], [-1.57, -8.39, 7.81], [-1.56, -5.92, 8.03], [-1.57, -4.77, 9.56], [-3.13, -6.69, 9.95], [-1.57, -8.6, 10.25], [-1.57, -7.49, 11.7], [-1.57, -5.0, 12.05], [-3.13, -6.93, 12.4], [-3.13, -5.82, 13.82], [-1.56, -7.74, 14.17], [-1.57, -5.26, 14.54], [-3.14, -8.54, 15.94], [-3.14, -6.06, 16.32], [-1.57, -7.99, 16.64], [-1.56, -6.89, 18.1], [-3.17, -8.71, 18.43], [-3.1, -6.28, 18.72], [-4.7, -2.13, 7.55], [-3.13, -3.98, 7.81], [-3.13, -1.51, 8.03], [-3.13, -0.36, 9.56], [-4.7, -2.28, 9.95], [-3.13, -4.2, 10.25], [-3.13, -3.08, 11.7], [-3.13, -0.59, 12.05], [-4.7, -2.53, 12.4], [-4.7, -1.41, 13.82], [-3.13, -3.34, 14.2], [-3.13, -0.85, 14.55], [-4.71, -4.15, 15.97], [-4.7, -1.66, 16.35], [-3.14, -3.59, 16.71], [-3.17, -2.48, 18.19], [-4.78, -4.38, 18.48], [-4.72, -1.85, 18.86], [-4.7, -10.95, 7.55], [-3.13, -12.8, 7.81], [-3.13, -10.33, 8.03], [-3.13, -9.18, 9.56], [-4.7, -11.1, 9.95], [-3.13, -13.01, 10.25], [-3.13, -11.9, 11.7], [-3.13, -9.41, 12.05], [-4.7, -11.34, 12.4], [-4.7, -10.23, 13.82], [-3.13, -12.15, 14.19], [-3.14, -9.66, 14.52], [-4.69, -12.97, 15.97], [-4.69, -10.48, 16.33], [-3.13, -12.4, 16.7], [-3.13, -11.2, 18.14], [-6.31, 0.01, 18.47], [-4.7, -10.69, 18.86], [0.0, -6.54, 7.55], [-7.83, -8.39, 7.81], [-7.83, -5.92, 8.03], [-7.83, -4.77, 9.56], [-0.0, -6.69, 9.95], [-7.83, -8.6, 10.25], [-7.83, -7.49, 11.7], [-7.83, -5.0, 12.05], [0.0, -6.93, 12.4], [0.0, -5.82, 13.82], [-7.83, -7.74, 14.17], [-7.84, -5.26, 14.54], [-0.0, -8.56, 15.94], [-0.01, -6.08, 16.34], [-7.82, -8.01, 16.64], [-7.81, -6.96, 18.09], [0.0, -8.83, 18.36], [0.05, -6.47, 18.82], [-1.56, -2.13, 7.55], [0.0, -3.98, 7.81], [0.0, -1.51, 8.03], [0.0, -0.36, 9.56], [-1.57, -2.28, 9.95], [-0.0, -4.2, 10.25], [0.0, -3.08, 11.7], [0.0, -0.59, 12.05], [-1.57, -2.53, 12.4], [-1.57, -1.41, 13.82], [-0.01, -3.34, 14.19], [-0.01, -0.86, 14.54], [-1.58, -4.15, 16.01], [-1.58, -1.67, 16.38], [-0.02, -3.6, 16.71], [0.01, -2.43, 18.12], [-1.56, -4.38, 18.55], [-1.57, -1.89, 19.03], [-1.56, -10.95, 7.55], [0.0, -12.8, 7.81], [0.0, -10.33, 8.03], [0.0, -9.18, 9.56], [-1.57, -11.1, 9.95], [-0.0, -13.01, 10.25], [0.0, -11.9, 11.7], [0.0, -9.41, 12.05], [-1.57, -11.34, 12.4], [-1.57, -10.23, 13.82], [0.0, -12.16, 14.18], [0.0, -9.67, 14.52], [-1.57, -12.96, 15.98], [-1.57, -10.46, 16.29], [-0.0, -12.41, 16.69], [0.02, -11.25, 18.11], [-1.59, -13.11, 18.52], [-1.53, -10.63, 18.68], [-7.83, -10.95, 7.55], [-6.26, -12.8, 7.81], [-6.26, -10.33, 8.03], [-6.27, -9.18, 9.56], [-7.83, -11.1, 9.95], [-6.27, -13.01, 10.25], [-6.27, -11.9, 11.7], [-6.27, -9.41, 12.05], [-7.83, -11.34, 12.4], [-7.83, -10.23, 13.82], [-6.26, -12.16, 14.18], [-6.26, -9.67, 14.52], [-7.84, -12.97, 15.96], [-7.83, -10.5, 16.31], [-6.26, -12.41, 16.67], [-6.22, -11.33, 18.12], [1.54, -13.17, 18.41], [-7.74, -10.73, 18.83], [-7.14, -10.04, 30.95], [-0.53, -9.1, 30.85], [0.36, -10.99, 28.93], [-8.03, -8.15, 28.94], [-7.14, -10.04, 28.95], [-7.14, -10.04, 26.89], [-0.54, -9.1, 26.89], [0.34, -10.92, 24.84], [-8.06, -8.16, 24.81], [-7.15, -10.04, 24.75], [-7.29, -9.99, 22.59], [-0.58, -9.1, 22.66], [0.12, -11.07, 20.48], [-7.91, -7.65, 20.47], [-7.45, -9.79, 20.2], [-6.92, -0.6, 30.95], [1.26, -12.88, 30.85], [-8.82, -1.54, 28.93], [-6.24, -11.93, 28.94], [-6.91, -0.6, 28.95], [-6.91, -0.6, 26.89], [1.25, -12.88, 26.89], [-8.8, -1.53, 24.88], [-6.27, -11.93, 24.83], [-6.9, -0.59, 24.84], [-6.94, -0.65, 22.78], [1.35, -12.8, 22.79], [-8.8, -1.68, 20.65], [-6.24, -11.75, 20.54], [-6.91, -0.47, 20.75], [-5.13, -4.38, 30.95], [-7.92, -3.43, 30.85], [-7.03, -5.32, 28.93], [-6.02, -2.48, 28.94], [-5.12, -4.38, 28.95], [-5.12, -4.38, 26.89], [-7.92, -3.43, 26.89], [-7.02, -5.35, 24.76], [-6.03, -2.49, 24.92], [-5.13, -4.39, 24.83], [-5.02, -4.29, 22.78], [-7.82, -3.35, 22.9], [-6.93, -5.18, 21.01], [-6.26, -2.56, 20.47], [-4.98, -4.34, 20.74], [-3.34, -8.15, 30.95], [-6.13, -7.21, 30.85], [-5.24, -9.1, 28.93], [-4.23, -6.26, 28.94], [-3.33, -8.15, 28.95], [-3.33, -8.15, 26.89], [-6.13, -7.21, 26.89], [-5.26, -9.09, 24.75], [-4.2, -6.26, 24.84], [-3.35, -8.17, 24.8], [-3.27, -8.23, 22.73], [-6.15, -7.22, 22.76], [-5.23, -9.19, 20.91], [-4.35, -6.43, 20.56], [-3.28, -8.41, 20.69], [-1.55, -11.93, 30.95], [-4.34, -10.99, 30.85], [-3.44, -12.88, 28.93], [-2.44, -10.04, 28.94], [-1.54, -11.93, 28.95], [-1.54, -11.93, 26.89], [-4.34, -10.99, 26.89], [-3.44, -12.87, 24.81], [-2.44, -10.05, 24.87], [-1.54, -11.93, 24.83], [-1.48, -11.85, 22.77], [-4.42, -11.06, 22.8], [-4.88, -0.16, 20.9], [-2.81, -10.55, 20.53], [-1.6, -12.27, 20.72], [-1.32, -2.49, 30.95], [-4.11, -1.54, 30.85], [-3.22, -3.43, 28.93], [-2.21, -0.6, 28.94], [-1.32, -2.49, 28.95], [-1.32, -2.49, 26.89], [-4.12, -1.54, 26.89], [-3.22, -3.42, 24.87], [-2.15, -0.56, 24.82], [-1.31, -2.48, 24.84], [-1.36, -2.35, 22.78], [-4.09, -1.6, 22.95], [-3.42, -2.93, 20.57], [-1.9, -0.57, 20.98], [-1.35, -2.67, 20.52], [0.47, -6.27, 30.95], [-2.32, -5.32, 30.85], [-1.43, -7.21, 28.93], [-0.42, -4.37, 28.94], [0.47, -6.26, 28.95], [0.47, -6.27, 26.89], [-2.33, -5.32, 26.89], [-1.42, -7.27, 24.85], [-0.46, -4.39, 24.72], [0.46, -6.26, 24.79], [0.39, -6.43, 22.68], [-2.39, -5.43, 22.78], [-1.55, -7.16, 20.49], [-0.4, -4.27, 21.34], [0.22, -5.73, 20.2]], "largest_force_eV_per_A": 0.077}, "run_times": ["structure search with the learned potential PET-MAD and D3 (267 atoms): 640 s on 16 vCPUs (AMD EPYC).", "r²SCAN+rVV10 relaxation of a slab in our DFT code, 5 runs (105 to 267 atoms): 164 to 2,197 s each on 16 vCPUs (Intel Xeon).", "r²SCAN+rVV10 single point of a slab in our DFT code, 2 runs (267 atoms): 546 to 842 s each on 60 vCPUs (AMD EPYC, Intel Xeon).", "r²SCAN+rVV10 single point of a slab in our DFT code, 3 runs (105 to 162 atoms): 287 to 681 s each on 16 vCPUs (Intel Xeon)."]}